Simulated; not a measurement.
{"formula": "C12H16N2OS", "space_group": "P-1", "property": "electric field gradients and quadrupole couplings", "method": {"name": "r²SCAN+rVV10", "program": "dft", "known_error": "In our tests on 74 crystals, 83 quadrupole couplings of various elements lay typically 10% from the measured ones, and within 25% four times in five, though small ones can be far off."}, "notes": ["The gradients are for atoms at rest. Vzz is the tensor's principal value of largest size. A coupling is the size of eQVzz/h, for the isotope's tabulated quadrupole moment Q (Stone, IAEA, INDC(NDS)-0833, 2021). A site's number counts its element's sites in the structure's order.", "Our tests had no ²H, and no ¹⁴N in a molecule. Where water or a CH₃, NH₃ or NH₄ group turns, a measured coupling is an average, and can be far smaller.", "The remaining notes are on the crystal's structure and ground state.", "In a crystal of molecules, the gap in r²SCAN+rVV10 was typically 35 to 45% narrower than by G₀W₀ in our tests."], "caution": "Some of these results are doubtful; see the notes after them.", "structure": {"cell": {"a": 7.596, "b": 8.307, "c": 10.078, "alpha": 103.11, "beta": 89.8, "gamma": 109.31}, "sites": [["C", "2i", 0.0381, 0.3232, 0.3514], ["C", "2i", 0.1633, 0.9908, 0.7044], ["C", "2i", 0.2086, 0.446, 0.4424], ["C", "2i", 0.2184, 0.2069, 0.0477], ["C", "2i", 0.2431, 0.7574, 0.1022], ["C", "2i", 0.2579, 0.6385, 0.9849], ["C", "2i", 0.2833, 0.6236, 0.4079], ["C", "2i", 0.3876, 0.014, 0.302], ["C", "2i", 0.402, 0.8892, 0.173], ["C", "2i", 0.4058, 0.2184, 0.9959], ["C", "2i", 0.4242, 0.1016, 0.8773], ["C", "2i", 0.432, 0.6513, 0.9361], ["H", "2i", 0.0505, 0.1311, 0.4445], ["H", "2i", 0.1082, 0.7462, 0.1431], ["H", "2i", 0.1174, 0.1947, 0.966], ["H", "2i", 0.1341, 0.5361, 0.9305], ["H", "2i", 0.1611, 0.0921, 0.0908], ["H", "2i", 0.1702, 0.4585, 0.5484], ["H", "2i", 0.1751, 0.6836, 0.41], ["H", "2i", 0.2243, 0.8414, 0.8158], ["H", "2i", 0.2287, 0.3247, 0.1259], ["H", "2i", 0.2433, 0.9808, 0.3296], ["H", "2i", 0.3146, 0.3819, 0.435], ["H", "2i", 0.3338, 0.6125, 0.306], ["H", "2i", 0.3998, 0.7117, 0.4803], ["H", "2i", 0.4428, 0.5559, 0.8457], ["H", "2i", 0.4368, 0.1498, 0.2913], ["H", "2i", 0.4737, 0.0088, 0.3866], ["O", "2i", 0.0449, 0.6302, 0.7283], ["N", "2i", 0.0168, 0.847, 0.6342], ["N", "2i", 0.2611, 0.9671, 0.8035], ["S", "2i", 0.2047, 0.184, 0.6627]], "relaxed_in": "r²SCAN+rVV10", "starting_structure": "a measured one from the Crystallography Open Database"}, "values": {"sites": {"C1": {"Vzz_1e21_V_per_m2": 3.86, "asymmetry": 0.74}, "C2": {"Vzz_1e21_V_per_m2": 2.51, "asymmetry": 0.84}, "C3": {"Vzz_1e21_V_per_m2": 0.88, "asymmetry": 0.24}, "C4": {"Vzz_1e21_V_per_m2": 0.71, "asymmetry": 0.56}, "C5": {"Vzz_1e21_V_per_m2": 2.51, "asymmetry": 0.24}, "C6": {"Vzz_1e21_V_per_m2": 3.22, "asymmetry": 0.06}, "C7": {"Vzz_1e21_V_per_m2": 0.98, "asymmetry": 0.14}, "C8": {"Vzz_1e21_V_per_m2": 0.64, "asymmetry": 0.78}, "C9": {"Vzz_1e21_V_per_m2": 2.77, "asymmetry": 0.36}, "C10": {"Vzz_1e21_V_per_m2": 2.89, "asymmetry": 0.31}, "C11": {"Vzz_1e21_V_per_m2": -2.62, "asymmetry": 0.85}, "C12": {"Vzz_1e21_V_per_m2": 2.58, "asymmetry": 0.21}, "H1": {"Vzz_1e21_V_per_m2": 2.94, "asymmetry": 0.21, "isotope": "2H", "quadrupole_coupling_size_MHz": 0.203, "highest_NQR_line_MHz": 0.163}, "H2": {"Vzz_1e21_V_per_m2": 2.83, "asymmetry": 0.08, "isotope": "2H", "quadrupole_coupling_size_MHz": 0.196, "highest_NQR_line_MHz": 0.15}, "H3": {"Vzz_1e21_V_per_m2": 2.81, "asymmetry": 0.03, "isotope": "2H", "quadrupole_coupling_size_MHz": 0.194, "highest_NQR_line_MHz": 0.147}, "H4": {"Vzz_1e21_V_per_m2": 2.9, "asymmetry": 0.06, "isotope": "2H", "quadrupole_coupling_size_MHz": 0.2, "highest_NQR_line_MHz": 0.153}, "H5": {"Vzz_1e21_V_per_m2": 2.78, "asymmetry": 0.02, "isotope": "2H", "quadrupole_coupling_size_MHz": 0.192, "highest_NQR_line_MHz": 0.145}, "H6": {"Vzz_1e21_V_per_m2": 2.62, "asymmetry": 0.03, "isotope": "2H", "quadrupole_coupling_size_MHz": 0.181, "highest_NQR_line_MHz": 0.137}, "H7": {"Vzz_1e21_V_per_m2": 2.81, "asymmetry": 0.04, "isotope": "2H", "quadrupole_coupling_size_MHz": 0.194, "highest_NQR_line_MHz": 0.148}, "H8": {"Vzz_1e21_V_per_m2": 3.03, "asymmetry": 0.18, "isotope": "2H", "quadrupole_coupling_size_MHz": 0.209, "highest_NQR_line_MHz": 0.166}, "H9": {"Vzz_1e21_V_per_m2": 2.83, "asymmetry": 0.03, "isotope": "2H", "quadrupole_coupling_size_MHz": 0.196, "highest_NQR_line_MHz": 0.148}, "H10": {"Vzz_1e21_V_per_m2": 2.8, "asymmetry": 0.03, "isotope": "2H", "quadrupole_coupling_size_MHz": 0.193, "highest_NQR_line_MHz": 0.147}, "H11": {"Vzz_1e21_V_per_m2": 2.72, "asymmetry": 0.05, "isotope": "2H", "quadrupole_coupling_size_MHz": 0.188, "highest_NQR_line_MHz": 0.143}, "H12": {"Vzz_1e21_V_per_m2": 2.79, "asymmetry": 0.05, "isotope": "2H", "quadrupole_coupling_size_MHz": 0.193, "highest_NQR_line_MHz": 0.147}, "H13": {"Vzz_1e21_V_per_m2": 2.86, "asymmetry": 0.04, "isotope": "2H", "quadrupole_coupling_size_MHz": 0.197, "highest_NQR_line_MHz": 0.15}, "H14": {"Vzz_1e21_V_per_m2": 2.84, "asymmetry": 0.07, "isotope": "2H", "quadrupole_coupling_size_MHz": 0.197, "highest_NQR_line_MHz": 0.151}, "H15": {"Vzz_1e21_V_per_m2": 2.77, "asymmetry": 0.03, "isotope": "2H", "quadrupole_coupling_size_MHz": 0.191, "highest_NQR_line_MHz": 0.145}, "H16": {"Vzz_1e21_V_per_m2": 2.79, "asymmetry": 0.02, "isotope": "2H", "quadrupole_coupling_size_MHz": 0.193, "highest_NQR_line_MHz": 0.146}, "O": {"Vzz_1e21_V_per_m2": -15.3, "asymmetry": 0.04, "isotope": "17O", "quadrupole_coupling_size_MHz": 9.49, "highest_NQR_line_MHz": 2.84}, "N1": {"Vzz_1e21_V_per_m2": -6.62, "asymmetry": 0.48, "Vzz_axis": "at 89° to the line to its nearest atom, an H", "isotope": "14N", "quadrupole_coupling_size_MHz": 3.27, "highest_NQR_line_MHz": 2.85}, "N2": {"Vzz_1e21_V_per_m2": -7.11, "asymmetry": 0.43, "Vzz_axis": "at 87° to the line to its nearest atom, an H", "isotope": "14N", "quadrupole_coupling_size_MHz": 3.51, "highest_NQR_line_MHz": 3.02}, "S": {"Vzz_1e21_V_per_m2": 20.2, "asymmetry": 0.76, "isotope": "33S", "quadrupole_coupling_size_MHz": 33.9, "highest_NQR_line_MHz": 18.5}}}, "ground_state": {"method": "r²SCAN+rVV10", "program": "dft", "energy_above_hull_meV_per_atom": 125, "magnetic_order": "none"}, "notes_on_the_results": {"notes": ["By Löwdin's projections, N1's p orbital along the axis of Vzz holds 1.57 electrons, and the two across it 1.24 each on average; N2's p orbital along the axis of Vzz holds 1.57 electrons, and the two across it 1.24 each on average. These counts move charge from anions to cations, so they compare only between sites with like neighbours, and to about 0.03 electron. In our tests such counts followed large changes of a gradient, but not always those of about 10%.", "Where the asymmetry is near 1, Vzz's sign and axis say little."]}, "run_times": {"this_property": ["r²SCAN+rVV10 single point with electric field gradients (64 atoms, 75 k-points): 22 s on 16 vCPUs (AMD EPYC).", "r²SCAN+rVV10 single point (64 atoms, 75 k-points): 34 s on 16 vCPUs (AMD EPYC).", "Together these used 15 vCPU-minutes."]}}